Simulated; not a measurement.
{"formula": "CsSbBrF3", "space_group": "P-1", "property": "Bader charges", "method": {"name": "r²SCAN, with Bader's analysis of the density", "program": "our DFT code", "known_error": "In our tests on over 100 crystals, our DFT code's and VASP's mean charges of an element differed by 0.01 e in the median, and by about 0.3 e at most, in perchlorates, where our DFT code's match a calculation with all the electrons."}, "notes": ["A Bader charge is not an oxidation state: in a salt it's usually smaller, and in an alloy it also counts how the atoms share the space.", "Our own script averages the atoms' charges, and gives any maximum of the density on a bond between two like atoms of a non-metal or metalloid to those atoms.", "The values leave out spin–orbit coupling.", "The remaining notes are on the crystal's structure and ground state.", "The gap of a halide in r²SCAN is typically 25 to 35% too narrow, by our tests."], "values": {"mean_charges_e": {"Cs": 0.92, "Sb": 2.06, "Br": -0.68, "F": -0.77}, "mean_basin_volumes_Å3": {"Cs": 37.2, "Sb": 19.8, "Br": 41.9, "F": 16.4}}, "structure": {"cell": {"a": 4.614, "b": 8.044, "c": 9.257, "alpha": 111.65, "beta": 99.09, "gamma": 103.37}, "sites": [["Cs", "2i", 0.0094, 0.1801, 0.3453], ["Sb", "2i", 0.3217, 0.6484, 0.203], ["Br", "2i", 0.4441, 0.268, 0.0631], ["F", "2i", 0.2302, 0.2774, 0.7118], ["F", "2i", 0.3097, 0.6164, 0.4043], ["F", "2i", 0.3895, 0.9197, 0.3184]], "relaxed_in": "r²SCAN", "starting_structure": "a calculated one from the Open Quantum Materials Database"}, "ground_state": {"method": "r²SCAN", "program": "our DFT code", "energy_above_hull_meV_per_atom": 0, "magnetic_order": "none"}, "run_times": {"this_property": ["Our DFT code, r²SCAN single point with Bader charges (12 atoms, 160 k-points): 22 s on 16 vCPUs (Intel Xeon)."]}}